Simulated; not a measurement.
{"material": "amorphous SiO₂/largely crystalline HfO₂ with an oxide layer of 75% Th and 25% Al", "family": "dipole layers between amorphous silica and largely crystalline hafnia", "design": {"dopant": "Th", "codopant": "Al", "share": 25}, "added_cations_1e14_per_cm2": {"Al": 1.81, "Th": 5.44}, "method": "Learned potentials made this structure. NEP89 quenched the two films, and PET-MAD relaxed them, and then, with every mass set to 25 u, melted the middle of the stack at 5000 K, held it at 3200 K for 4.5 ps, cooled it to 1400 K in 9 ps and then to 100 K, and relaxed it. r²SCAN at 500 eV (PAW, Γ point, dipole correction) then relaxed it for up to 12 steps, towards 0.12 eV/Å. Atoms tagged 0 stayed where the potentials put them, and those tagged 2 moved as one body. The undoped stacks' and crystalline oxides' values were calculated beforehand in the DFT code, with the same PAW files. A threshold shift is the vacuum step of a blank, which is the same stack with a layer of HfO₂, less this stack's.", "check_against_measurements": "This method missed its check: for six elements, differences between mean shifts were 0.32 V off, where 0.25 was allowed and predicting no change gives 0.44. That supports a large change's direction, and not its size. The other quantities are unchecked. Measured with Al alone, in other stacks: +40 mV for each 10¹⁴/cm² (Suarez-Segovia et al., IEEE Electron Device Letters), and +0.12 V for 0.56 nm of its oxide (Zheng et al., IEEE Transactions on Electron Devices, 2022). No measured shift was compared for Th.", "limits": "There is no silicon channel, gate metal or fixed charge, and the layer was put at the interface by hand. The potentials have no explicit long-range electrostatics. PET-MAD's energies favour large dipoles more than r²SCAN's do, so it probably exaggerates differences between layers. The slab's free faces can set its gap. The melt's height is fixed by an assumed volume for each oxide, which the added thickness mostly repeats.", "note": "This is one small glass. Its step scatters from glass to glass by 0.6 to 1.2 V, depending on the layer, so only the mean of many is a prediction. A state's shares are as the DFT code divides it among the atoms, and another division would give other shares.", "zero_of_the_shifts": "The blank only adds HfO₂ to HfO₂, which should shift nothing, yet its vacuum step lies 0.26 ± 0.05 V from that of the stack with no layer, for an unknown cause. So the zero of these shifts is unsure by about that much, and those from the blank were mostly more negative than the measured ones. This layer's mean shift is negative from the blank and positive from the stack with no layer, so the calculation doesn't show which way it moves a threshold.", "threshold_shift_of_all_cells_V": {"mean": -0.252, "standard_error": 0.064, "cells": 127, "mean_from_the_stack_with_no_layer": 0.019}, "r2SCAN": {"vacuum_step_hafnia_less_silica_eV": -0.614, "slab_gap_eV": 4.353, "highest_filled_state_shares": {"Si": 0.0, "O": 0.95, "Hf": 0.05, "Th": 0.0, "Al": 0.0}, "lowest_empty_state_shares": {"Si": 0.0, "O": 0.43, "Hf": 0.4, "Th": 0.16, "Al": 0.0}, "threshold_shift_V": -0.627, "largest_force_left_eV_per_angstrom": 0.233, "dopants": {"Al": {"effective_coordination_number": 3.49, "oxygen_bond_angstrom": 1.732, "share_of_its_oxygens_on_Si": 0.57, "share_of_its_oxygens_on_Hf": 0.29}, "Th": {"effective_coordination_number": 5.33, "oxygen_bond_angstrom": 2.328, "share_of_its_oxygens_on_Si": 0.23, "share_of_its_oxygens_on_Hf": 0.73}}, "Si_O_Si_bridges": 41, "oxygens_on_one_Si": 14, "O_O_bonds": 0}, "structure_from_the_learned_potentials": {"cell_angstrom": [10.5, 10.5, 29.0], "elements": "Si Si O O O O Si Si O Si Si Si O O Si O O O O O Si Si Si O Si Si O O Si Si O Si O O O O O Si Si O O O O O O O O O O O Si O Si O O O Si O O O Si O O O O O O O O Si Si O O O O O Hf Hf Hf O O O Hf O O O O O Hf O Hf O Hf O O O O Hf O O Hf O Hf Hf Hf O O Hf Hf O Hf O O O O O Hf O O O O O Hf Hf Hf O Hf O Hf O O O O O O Hf O O O O O Hf O Hf Th O Th O Th O Al O O O O Th Al O Th Th O O O O O O O", "tags": "11101110100010000010101010011111000100001110011001001010010111100110010111211111121212222121212112221222111211222212111221212112221111222222112111111111111111111111111", "positions_angstrom": [[1.989, 6.534, 13.214], [8.18, 1.064, 9.107], [1.736, 5.606, 9.502], [2.651, 1.291, 7.121], [3.898, 8.457, 15.032], [9.687, 9.043, 11.494], [6.402, 7.64, 13.091], [8.625, 1.405, 6.011], [9.66, 6.617, 10.69], [2.862, 2.906, 7.051], [1.826, 6.92, 8.404], [10.411, 3.842, 5.962], [4.406, 7.955, 10.144], [6.499, 3.457, 7.285], [7.624, 4.631, 7.329], [4.256, 3.054, 6.13], [7.015, 5.874, 6.505], [8.949, 10.359, 5.589], [7.96, 7.468, 12.633], [7.37, 8.236, 5.463], [9.469, 0.126, 11.638], [3.783, 0.12, 7.158], [2.967, 4.509, 9.828], [3.461, 9.398, 6.127], [8.731, 7.779, 11.222], [7.291, 8.768, 8.669], [8.755, 1.414, 7.654], [6.504, 2.315, 12.715], [7.425, 1.28, 13.614], [7.986, 3.92, 10.166], [7.986, 0.397, 12.308], [4.34, 6.692, 11.172], [2.096, 7.242, 5.258], [6.136, 8.044, 7.779], [7.091, 1.838, 5.525], [2.217, 3.299, 13.792], [9.135, 4.276, 6.874], [0.604, 6.722, 5.745], [6.324, 7.329, 6.316], [3.176, 3.6, 8.51], [1.232, 7.81, 13.89], [0.054, 0.752, 12.64], [7.49, 2.382, 9.757], [7.843, 4.937, 8.892], [9.776, 2.42, 5.379], [7.564, 8.11, 10.108], [1.815, 8.255, 9.332], [1.421, 3.504, 6.544], [3.222, 7.095, 7.581], [9.51, 3.912, 10.73], [3.409, 7.758, 6.103], [8.639, 8.682, 7.71], [6.239, 3.949, 12.658], [4.869, 7.239, 5.594], [5.735, 8.984, 12.485], [10.0, 7.893, 5.48], [8.78, 8.806, 6.062], [3.156, 9.977, 11.085], [7.026, 10.352, 8.917], [6.887, 4.395, 11.242], [3.248, 3.185, 12.583], [3.757, 1.67, 12.431], [2.527, 3.668, 11.137], [5.224, 0.85, 6.934], [3.758, 9.966, 8.619], [9.576, 9.486, 15.032], [4.269, 5.387, 10.186], [0.204, 5.249, 5.125], [0.657, 6.54, 7.363], [3.193, 9.021, 9.818], [5.748, 2.313, 6.413], [9.388, 0.651, 10.094], [1.208, 0.031, 18.066], [6.614, 2.327, 20.212], [7.874, 2.419, 23.87], [7.19, 3.158, 17.74], [4.46, 6.624, 15.808], [5.025, 2.47, 17.18], [10.4, 4.078, 19.622], [8.655, 5.022, 19.377], [3.726, 9.24, 19.498], [2.624, 5.923, 23.864], [6.773, 4.191, 19.477], [10.316, 2.422, 23.813], [8.908, 10.2, 19.48], [7.876, 5.917, 23.865], [2.617, 9.422, 23.867], [10.27, 7.674, 21.856], [9.02, 7.67, 23.442], [8.622, 1.895, 14.488], [6.434, 9.418, 22.342], [1.436, 7.975, 16.471], [9.021, 0.668, 23.445], [3.01, 5.692, 17.01], [7.547, 4.165, 22.053], [10.045, 7.582, 18.143], [6.065, 5.491, 16.356], [3.768, 0.67, 23.443], [5.02, 0.669, 21.858], [7.549, 0.666, 22.057], [2.3, 1.148, 16.826], [5.02, 7.668, 21.856], [3.768, 7.671, 23.44], [3.77, 4.171, 23.444], [0.213, 0.69, 19.691], [6.257, 9.362, 20.253], [9.49, 2.227, 18.946], [1.184, 5.923, 22.337], [7.827, 1.144, 18.499], [1.189, 5.698, 20.055], [6.434, 5.917, 22.342], [7.548, 7.67, 22.055], [5.02, 4.169, 21.86], [10.271, 0.67, 21.857], [0.933, 9.336, 20.288], [10.317, 5.922, 23.81], [2.957, 4.776, 18.749], [2.888, 5.895, 14.44], [1.1, 2.454, 20.28], [2.298, 7.674, 22.048], [2.299, 0.673, 22.051], [3.578, 6.518, 19.481], [6.433, 2.416, 22.343], [10.384, 0.732, 14.615], [1.181, 9.423, 22.337], [4.663, 7.848, 17.397], [4.616, 0.455, 19.811], [10.312, 9.423, 23.812], [1.185, 2.422, 22.339], [2.623, 2.422, 23.868], [4.854, 4.032, 18.654], [7.85, 0.182, 16.832], [6.404, 6.145, 20.169], [5.998, 2.808, 15.535], [5.059, 9.418, 23.81], [9.021, 4.167, 23.44], [5.065, 2.418, 23.816], [5.066, 5.922, 23.816], [7.869, 9.419, 23.875], [2.299, 4.172, 22.053], [9.416, 5.3, 15.764], [7.388, 4.243, 15.734], [10.271, 4.168, 21.854], [5.255, 7.724, 19.38], [1.432, 4.274, 15.63], [3.13, 3.083, 16.64], [9.775, 7.528, 15.881], [1.746, 10.451, 15.189], [1.824, 8.009, 18.756], [5.526, 6.53, 12.25], [2.201, 8.77, 15.056], [1.091, 4.166, 17.999], [6.301, 7.588, 14.708], [5.816, 0.739, 18.232], [4.615, 4.085, 12.731], [5.928, 9.658, 16.171], [0.038, 5.243, 11.156], [7.069, 8.011, 18.163], [5.139, 0.296, 11.673], [8.528, 7.885, 19.7], [0.67, 2.135, 15.921], [4.193, 0.663, 16.33], [2.937, 6.897, 11.96], [7.086, 4.643, 13.822], [0.852, 5.496, 12.678], [3.423, 1.594, 18.754], [6.341, 0.287, 14.262]]}, "structure_after_r2SCAN": {"cell_angstrom": [10.5, 10.5, 29.0], "elements": "Si Si O O O O Si Si O Si Si Si O O Si O O O O O Si Si Si O Si Si O O Si Si O Si O O O O O Si Si O O O O O O O O O O O Si O Si O O O Si O O O Si O O O O O O O O Si Si O O O O O Hf Hf Hf O O O Hf O O O O O Hf O Hf O Hf O O O O Hf O O Hf O Hf Hf Hf O O Hf Hf O Hf O O O O O Hf O O O O O Hf Hf Hf O Hf O Hf O O O O O O Hf O O O O O Hf O Hf Th O Th O Th O Al O O O O Th Al O Th Th O O O O O O O", "tags": "11101110100010000010101010011111000100001110011001001010010111100110010111211111121212222121212112221222111211222212111221212112221111222222112111111111111111111111111", "positions_angstrom": [[1.772, 6.658, 13.1], [8.119, 1.1, 9.091], [1.786, 5.632, 9.405], [2.651, 1.291, 7.121], [3.565, 8.583, 14.982], [9.536, 9.135, 11.482], [6.342, 7.72, 13.021], [8.625, 1.405, 6.011], [9.66, 6.664, 10.723], [2.862, 2.906, 7.051], [1.826, 6.92, 8.404], [10.411, 3.842, 5.962], [4.27, 7.904, 10.151], [6.499, 3.457, 7.285], [7.624, 4.631, 7.329], [4.256, 3.054, 6.13], [7.015, 5.874, 6.505], [8.949, 10.359, 5.589], [7.885, 7.403, 12.576], [7.37, 8.236, 5.463], [9.359, 0.223, 11.607], [3.783, 0.12, 7.158], [2.914, 4.525, 9.812], [3.461, 9.398, 6.127], [8.676, 7.816, 11.207], [7.291, 8.768, 8.669], [8.755, 1.414, 7.654], [6.354, 2.443, 12.586], [7.235, 1.416, 13.519], [7.766, 3.932, 10.18], [7.882, 0.542, 12.257], [4.222, 6.635, 11.16], [2.096, 7.242, 5.258], [6.136, 8.044, 7.779], [7.091, 1.838, 5.525], [1.989, 3.425, 13.775], [9.135, 4.276, 6.874], [0.604, 6.722, 5.745], [6.324, 7.329, 6.316], [3.176, 3.6, 8.51], [1.239, 8.125, 13.395], [-0.051, 0.908, 12.555], [7.352, 2.394, 9.71], [7.843, 4.937, 8.892], [9.776, 2.42, 5.379], [7.528, 8.053, 10.071], [1.75, 8.297, 9.265], [1.421, 3.504, 6.544], [3.222, 7.095, 7.581], [9.18, 3.909, 10.98], [3.409, 7.758, 6.103], [8.639, 8.682, 7.71], [6.021, 4.06, 12.595], [4.869, 7.239, 5.594], [5.77, 9.038, 12.3], [10.0, 7.893, 5.48], [8.78, 8.806, 6.062], [3.052, 9.974, 11.065], [7.026, 10.352, 8.917], [6.586, 4.476, 11.127], [3.047, 3.253, 12.596], [3.566, 1.74, 12.475], [2.398, 3.695, 11.111], [5.224, 0.85, 6.934], [3.758, 9.966, 8.619], [9.407, 9.592, 14.774], [4.266, 5.331, 10.184], [0.204, 5.249, 5.125], [0.657, 6.54, 7.363], [3.124, 9.021, 9.797], [5.748, 2.313, 6.413], [9.341, 0.746, 10.07], [0.973, 0.047, 17.901], [6.255, 2.167, 20.039], [7.604, 2.301, 23.719], [6.886, 3.238, 17.622], [4.018, 6.704, 15.763], [4.749, 2.612, 17.021], [10.117, 3.956, 19.471], [8.388, 4.964, 19.353], [3.53, 9.286, 19.331], [2.354, 5.805, 23.713], [6.473, 4.101, 19.403], [10.045, 2.304, 23.662], [8.622, 10.098, 19.305], [7.606, 5.799, 23.714], [2.347, 9.304, 23.716], [9.999, 7.556, 21.705], [8.75, 7.552, 23.292], [8.391, 1.997, 14.457], [6.163, 9.3, 22.192], [0.904, 8.05, 16.146], [8.751, 0.55, 23.294], [2.552, 5.932, 16.962], [7.276, 4.047, 21.902], [9.875, 7.601, 18.112], [5.59, 5.538, 16.138], [3.497, 0.552, 23.292], [4.75, 0.551, 21.707], [7.279, 0.548, 21.906], [2.012, 1.33, 16.728], [4.75, 7.55, 21.705], [3.498, 7.553, 23.289], [3.5, 4.053, 23.294], [-0.087, 0.569, 19.552], [6.049, 9.277, 20.064], [9.193, 2.122, 18.726], [0.914, 5.805, 22.186], [7.583, 0.979, 18.288], [0.993, 5.479, 19.964], [6.164, 5.799, 22.191], [7.278, 7.552, 21.904], [4.75, 4.051, 21.709], [10.001, 0.552, 21.706], [0.692, 9.246, 20.11], [10.046, 5.804, 23.659], [2.623, 4.819, 18.636], [2.569, 6.057, 14.403], [0.791, 2.334, 20.118], [2.027, 7.556, 21.898], [2.029, 0.555, 21.9], [3.304, 6.579, 19.304], [6.163, 2.298, 22.192], [10.181, 0.854, 14.5], [0.911, 9.305, 22.187], [4.453, 7.983, 17.279], [4.44, 0.491, 19.623], [10.042, 9.305, 23.661], [0.914, 2.304, 22.189], [2.352, 2.304, 23.718], [4.559, 4.087, 18.592], [7.622, -0.147, 16.688], [6.127, 6.069, 20.038], [5.771, 2.872, 15.396], [4.788, 9.3, 23.659], [8.751, 4.049, 23.289], [4.794, 2.3, 23.666], [4.796, 5.804, 23.665], [7.599, 9.301, 23.724], [2.028, 4.054, 21.902], [8.925, 5.544, 15.758], [7.086, 4.396, 15.665], [10.0, 4.05, 21.704], [5.02, 7.685, 19.232], [1.028, 4.465, 15.528], [2.839, 3.318, 16.627], [8.956, 7.866, 16.029], [1.497, 10.594, 15.108], [1.638, 8.14, 18.391], [5.346, 6.599, 12.331], [1.806, 8.885, 14.852], [0.736, 4.195, 17.83], [6.306, 7.847, 14.645], [5.561, 0.756, 17.942], [4.409, 4.168, 12.755], [5.484, 9.795, 15.911], [-0.384, 5.237, 11.482], [7.032, 7.721, 17.983], [4.967, 0.384, 11.689], [8.339, 7.637, 19.653], [0.392, 2.294, 15.824], [3.863, 0.895, 16.097], [2.756, 6.638, 11.831], [6.923, 4.741, 13.724], [0.539, 5.582, 12.892], [3.195, 1.609, 18.608], [6.062, 0.433, 14.04]]}, "run_times": ["melt and quench of 2 cells with the learned potential PET-MAD, 64 runs (167 atoms): 3,600 to 5,682 s each on 4 vCPUs (AMD EPYC).", "r²SCAN relaxation, 127 runs (167 atoms): 162 to 1,112 s each on 16 vCPUs (AMD EPYC, Intel Xeon).", "HSE06 single point, 4 runs (167 atoms): 688 to 862 s each on 16 vCPUs (AMD EPYC, Intel Xeon)."]}